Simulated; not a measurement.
{"formula": "Hf2Se3", "space_group": "C2/c", "property": "band gap", "method": {"name": "HSE06, without phonons or spin–orbit coupling", "program": "dft", "known_error": "In our tests HSE06 closed several narrow gaps, of up to 0.3 eV, and an optical one of 0.75 eV. A zero can also be false where the real crystal has a lower symmetry."}, "notes": ["The calculation keeps the crystal's symmetry, so it could miss a gap that needs orbitals or charges to order, or atoms to pair."], "values": {"band_gap_eV": 0.0}, "structure": {"cell": {"a": 6.529, "b": 11.262, "c": 6.457, "beta": 109.58}, "sites": [["Hf", "4e", 0, 0.2469, 0.25], ["Hf", "4e", 0, 0.9192, 0.25], ["Se", "4c", 0.25, 0.25, 0], ["Se", "8f", 0.236, 0.4208, 0.5023]], "relaxed_in": "r²SCAN", "starting_structure": "a calculated one from the Alexandria database"}, "ground_state": {"method": "r²SCAN", "program": "dft", "energy_above_hull_meV_per_atom": 84, "band_gap_eV": 0.0, "band_gap_with_spin_orbit_eV": 0.0, "magnetic_order": "none"}, "notes_on_the_results": {"notes": ["The remaining notes are on the crystal's structure and ground state.", "Another structure of this formula, one from the Materials Project in space group Cc, lies 66 meV per atom below the crystal."]}, "run_times": {"this_property": ["HSE06 single point with band energies (10 atoms, 80 k-points, bands at 8 k-points): 64 s on 16 vCPUs (Intel Xeon)."]}}